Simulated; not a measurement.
{"formula": "CsSm(SeO3)2", "space_group": "C2/c", "property": "effective masses", "method": {"name": "r²SCAN without spin–orbit coupling or phonons, as the bare bands' conductivity masses, averaged over each edge's carriers at 300 K", "program": "Our DFT code and BoltzTraP2 26.3.1"}, "notes": ["A carrier's mass is the harmonic mean over directions.", "The distance to the next band is the least at one k-point, among the states within 0.1 eV of the edge.", "Real 4f levels, which are left out, can lie within the gap, and then take the place of a band edge.", "Coordinates of k are in the reciprocal axes of the conventional cell.", "The remaining notes are on the crystal's structure and ground state.", "Sm is calculated as trivalent, with its 4f electrons held in the core, so their moment and levels are left out. Its PAW file is pslibrary's, regenerated with an added f projector that was set by agreement with VASP.", "Sm's empty 4f level may really lie below the conduction band, and narrow the gap.", "The gap in r²SCAN is usually too narrow, unless a real 4f level lies inside it."], "caution": "Some of these results are doubtful; see the notes after them.", "structure": {"cell": {"a": 8.904, "b": 10.619, "c": 7.883, "beta": 109.5}, "sites": [["Cs", "4e", 0, 0.1613, 0.25], ["Sm", "4e", 0, 0.5551, 0.25], ["Se", "8f", 0.2096, 0.1214, 0.8052], ["O", "8f", 0.0909, 0.3921, 0.064], ["O", "8f", 0.1796, 0.2755, 0.7522], ["O", "8f", 0.2361, 0.0526, 0.6232]], "relaxed_in": "r²SCAN", "starting_structure": "a calculated one from the Alexandria database"}, "values": {"electron_mass_mₑ": 2.0, "electron_masses_by_direction_mₑ": {"at 16° from the normal to the bc plane": 0.95, "at 16° from c": 4.2, "along b": 5.4}, "electron_density_of_states_mass_mₑ": 5.2, "effective_density_of_conduction_states_at_300_K_per_cm3": 2.9e+20, "conduction_bottom_at": "near k = (0.35, 0.34, −0.34)", "distance_to_the_next_conduction_band_eV": 0.1, "hole_mass_mₑ": 3.5, "hole_masses_by_direction_mₑ": {"at 3° from a": 1.6, "along b": 5.6, "at 3° from the normal to the ab plane": 23}, "hole_density_of_states_mass_mₑ": 5.4, "effective_density_of_valence_states_at_300_K_per_cm3": 3.2e+20, "valence_top_at": "zone-boundary point k = (0, 1, 0)", "distance_to_the_next_valence_band_eV": 0.0}, "ground_state": {"method": "r²SCAN", "program": "our DFT code", "energy_above_hull_meV_per_atom": 0, "magnetic_order_without_4f_moments": "none"}, "notes_on_the_results": {"on_the_method": {"known_error": "We have no test on bands as narrow as its holes', whose masses depend strongly on the functional, and whose real carriers often hop as small polarons."}}, "run_times": {"this_property": ["Our DFT code, r²SCAN single point with band energies, 5 runs (20 atoms, 32 k-points): from 11 s (bands at 52 k-points) to 82 s (bands at 320 k-points) on 16 vCPUs (Intel Xeon), summing to 3.3 min.", "Our DFT code, r²SCAN single point with band energies (20 atoms, 32 k-points, bands at 1 k-point): 24 s on 4 vCPUs (Intel Xeon).", "BoltzTraP2, band interpolation and Boltzmann transport (20 atoms, 8 bands, 559 irreducible k-points): 6 s on 4 vCPUs (Intel Xeon).", "Together these used 55 vCPU-minutes."]}}